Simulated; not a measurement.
{"formula": "Rb2InNpO6", "space_group": "Fm-3m", "property": "effective masses", "method": {"name": "r²SCAN without spin–orbit coupling or phonons, as the bare bands' conductivity masses, averaged over each edge's carriers at 300 K", "program": "The DFT code and BoltzTraP2 26.3.1"}, "notes": ["The distance to the next band is the least at one k-point, among the states within 0.1 eV of the edge.", "Values are capped at 50 mₑ. A heavier mass is only rough, and the interpolation's noise can make it far too light.", "In reality an actinide's 5f bands are much changed by spin–orbit coupling and by correlation, which are left out, so the figures for any edge that is made of them are only a rough guide.", "Coordinates of k are in the reciprocal axes of the conventional cell.", "The remaining notes are on the crystal's structure and ground state.", "Where empty 5f levels set the gap, that in r²SCAN can be far narrower than a hybrid functional's, and we haven't tested it against measurement.", "With spin–orbit coupling a gap in r²SCAN is usually too narrow, so it needn't be nearer the real one than the gap without."], "caution": "Some of these results are doubtful; see the notes after them.", "structure": {"cell": {"a": 8.436}, "sites": [["Rb", "8c", 0.25, 0.25, 0.25], ["In", "4a", 0, 0, 0], ["Np", "4b", 0.5, 0.5, 0.5], ["O", "24e", 0.2602, 0, 0]], "relaxed_in": "r²SCAN", "starting_structure": "a calculated one from the Alexandria database"}, "values": {"electron_mass_mₑ": "over 50", "electron_density_of_states_mass_mₑ": 48, "effective_density_of_conduction_states_at_300_K_per_cm3": 8.4e+21, "conduction_bottom_at": "Γ", "distance_to_the_next_conduction_band_eV": 0.86, "hole_mass_mₑ": 2.5, "hole_density_of_states_mass_mₑ": 17, "effective_density_of_valence_states_at_300_K_per_cm3": 1.7e+21, "valence_top_at": "near k = (0.58, 0.58, 0)", "distance_to_the_next_valence_band_eV": 0.0}, "ground_state": {"method": "r²SCAN", "program": "dft", "energy_above_hull_meV_per_atom": 62, "magnetic_order": "none"}, "notes_on_the_results": {"notes": ["Electrons, whose edge lies at Γ: 1300 mₑ in all directions. Their density-of-states mass, with all bands and valleys, is 48.3 mₑ. At the edge's own wavevector, the next band lies 1.00 eV higher. Among the states within 0.1 eV of the edge, that vertical distance falls to about 0.86 eV.", "With spin–orbit coupling the conduction bottom is at X, so the electrons' masses may differ from these.", "The gap of these bands, 1.18 eV, is well under HSE06's with spin–orbit coupling, 2.35, so their edges may be other states than the real ones, or have other shapes."], "on_the_method": {"known_error": "We have no test on bands as narrow as its electrons', whose masses depend strongly on the functional, and whose real carriers often hop as small polarons."}}, "run_times": {"this_property": ["r²SCAN single point with band energies, 2 runs (10 atoms, 4×4×4 k-mesh): 8 s (bands at 20 k-points) and 19 s (bands at 124 k-points) on 4 vCPUs (Intel Xeon).", "r²SCAN single point with band energies, 3 runs (10 atoms, 4×4×4 k-mesh): from 9 s (bands at 216 k-points) to 13 s (bands at 320 k-points) on 16 vCPUs (Intel Xeon), summing to 32 s.", "BoltzTraP2, band interpolation and Boltzmann transport (10 atoms, 5 bands, 320 irreducible k-points): 9 s on 4 vCPUs (AMD EPYC).", "Together these used 11 vCPU-minutes."]}}